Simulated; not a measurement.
{"formula": "FeAu2", "space_group": "C2/m", "property": "electric field gradients and quadrupole couplings", "method": {"name": "r²SCAN", "program": "dft", "known_error": "These runs use the DFT code's usual PAW data, as the ground state did."}, "notes": ["The gradients are for atoms at rest. Vzz is the tensor's principal value of largest size. A coupling is the size of eQVzz/h, for the isotope's tabulated quadrupole moment Q (Stone, IAEA, INDC(NDS)-0833, 2021). A site's number counts its element's sites in the structure's order.", "Spin–orbit coupling is left out, which can move the gradients at and beside Au. In our tests it moved some heavy elements' by next to nothing, and Bi's in Bi₂Se₃ by over half.", "The gradients are those of the magnetic state, whose order, uneven filling of the orbitals or slight distortion can give a site a gradient or an asymmetry that the structure's symmetry forbids. Where it makes a site's atoms differ, the largest is given. An NQR line leaves out the hyperfine field of that order, which would split it.", "The remaining notes are on the crystal's structure and ground state.", "r²SCAN puts the magnetic metals Cr, Fe and Co too low in energy beside many of their compounds, so one that has been made can seem unstable, most of all where that element is among its competing phases.", "r²SCAN can give a metal moments that are too large, or that the real one lacks, and can choose the wrong order."], "caution": "Some of these results are doubtful; see the notes after them.", "structure": {"cell": {"a": 9.449, "b": 2.955, "c": 7.405, "beta": 112.45}, "sites": [["Fe", "4i", 0.1857, 0, 0.0789], ["Au", "4i", 0.1663, 0, 0.5951], ["Au", "4i", 0.4947, 0, 0.7807]], "relaxed_in": "r²SCAN", "starting_structure": "a calculated one from the Alexandria database"}, "values": {"sites": {"Fe": {"Vzz_1e21_V_per_m2": 4.04, "asymmetry": 0.02}, "Au1": {"Vzz_1e21_V_per_m2": -4.26, "asymmetry": 0.39, "Vzz_axis": "at 85° to its shortest bond (to Fe)", "isotope": "197Au", "quadrupole_coupling_size_MHz": 56.3, "highest_NQR_line_MHz": 28.9}, "Au2": {"Vzz_1e21_V_per_m2": -3.97, "asymmetry": 0.71, "Vzz_axis": "at 63° to its shortest bond (to Fe)", "isotope": "197Au", "quadrupole_coupling_size_MHz": 52.6, "highest_NQR_line_MHz": 28.4}}}, "ground_state": {"method": "r²SCAN", "program": "dft", "energy_above_hull_meV_per_atom": 50, "magnetic_order": "antiferromagnetic", "kind_of_order_is_decided_in_this_method": false}, "notes_on_the_results": {"notes": ["By Löwdin's projections in the DFT code, Au1's d orbitals hold 9.75 electrons, and dxy + dx²−y² − (dxz + dyz)/2 − dz² is −0.01, with z along the axis of Vzz; Au2's d orbitals hold 9.71 electrons, and dxy + dx²−y² − (dxz + dyz)/2 − dz² is +0.02, with z along the axis of Vzz. These counts move charge from anions to cations, so they compare only between sites with like neighbours, and to about 0.03 electron. A positive imbalance makes Vzz more positive, but uneven p orbitals, which aren't counted, often outweigh it.", "The gradient at Au1 and Au2 is less sure than the known error says. Those of linear gold(I) were 11 to 38% too small, and those of square-planar gold(III) up to 1.9 mm/s off, most of all where the measured one is near zero.", "At Fe, a coarser mesh of k-points may change the gradient by up to a quarter, or by 0.04 × 10²¹ V/m² where it is small.", "The remaining notes are on the crystal's structure and ground state.", "The magnetic order is undecided, since the lowest states are too close to rank with confidence."]}, "run_times": {"this_property": ["r²SCAN single point with electric field gradients (12 atoms, 1,152 k-points, spin-polarised): 2.5 min on 16 vCPUs (Intel Xeon).", "r²SCAN single point with electric field gradients on a coarser k-mesh as a check (12 atoms, 480 k-points, spin-polarised): 3.0 min on 16 vCPUs (Intel Xeon).", "r²SCAN single point (12 atoms, 480 k-points, spin-polarised): 63 s on 16 vCPUs (AMD EPYC).", "Together these used 1.7 vCPU-hours."]}}